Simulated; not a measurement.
{"material": "amorphous Co₈₁Ta₁₉", "nominal_atomic_percent": {"Co": 81.0, "Ta": 19.0}, "how_its_cells_were_made": "The learned potential PET-OMat-S 1.0 cooled 4 melts of about 100 atoms (starting temperature 1800 to 2100 K) at 14 to 49 K/ps, with its pressure corrected to DFT's, to 45% of their starting temperature, and then to 300 K in a few ps. VASP, in r²SCAN at one k-point, with collinear spin from a ferromagnetic start, then relaxed each glass's atoms and volume at 0 K. So fast a quench leaves more disorder than a real glass has, and the composition may really crystallise or unmix.", "cell": "Number 4 of 4. One cell's values scatter about the glass's.", "atoms_in_the_cell": {"Co": 81, "Ta": 19}, "structure": {"method": "A learned potential's quench, relaxed in r²SCAN by VASP.", "cubic_cell_side_angstrom": 10.673, "positions_angstrom": {"Co": [[8.79, 5.51, 0.82], [0.7, 4.45, 8.12], [2.09, 3.02, 4.54], [8.31, 0.86, 10.17], [9.49, 9.57, 10.39], [2.0, 9.2, 6.28], [8.52, 6.16, 3.21], [8.54, 10.38, 1.93], [5.13, 4.18, 6.75], [2.55, 9.85, 2.15], [7.45, 7.38, 0.21], [9.02, 4.97, 9.13], [1.34, 0.88, 5.35], [2.22, 1.15, 0.89], [5.51, 0.0, 5.94], [8.71, 3.99, 4.61], [5.86, 3.46, 0.78], [9.94, 0.15, 3.8], [6.79, 5.36, 9.87], [8.27, 1.71, 3.64], [4.24, 2.35, 5.44], [10.45, 9.87, 6.05], [7.32, 3.11, 8.33], [10.08, 6.28, 7.54], [5.08, 7.52, 1.03], [5.12, 3.68, 9.07], [2.24, 5.03, 0.43], [4.27, 4.55, 4.36], [4.69, 0.87, 1.57], [1.42, 3.29, 1.76], [8.88, 6.23, 5.45], [1.52, 2.7, 9.87], [4.0, 4.76, 2.02], [5.56, 7.8, 9.43], [4.69, 6.06, 8.23], [6.2, 8.46, 7.1], [0.32, 8.62, 8.27], [5.75, 1.46, 10.06], [0.9, 6.33, 9.59], [8.05, 3.74, 2.35], [7.9, 10.35, 5.56], [0.73, 0.28, 9.94], [7.61, 8.96, 9.11], [9.11, 8.56, 4.26], [2.49, 6.95, 4.75], [2.73, 4.69, 6.11], [0.41, 6.24, 1.23], [4.68, 9.06, 2.75], [6.58, 5.12, 4.73], [4.69, 6.76, 3.51], [0.16, 6.72, 3.6], [3.35, 1.02, 9.39], [4.67, 6.48, 5.95], [3.98, 8.37, 7.58], [0.43, 5.1, 5.38], [9.45, 7.29, 9.68], [3.65, 2.99, 0.19], [2.38, 9.49, 8.71], [3.41, 2.58, 2.73], [1.99, 5.07, 3.31], [4.17, 8.72, 5.16], [1.11, 0.64, 7.67], [9.17, 4.11, 6.9], [8.07, 3.3, 10.63], [0.3, 10.24, 1.52], [7.07, 8.23, 2.49], [1.07, 8.46, 0.09], [2.9, 4.74, 8.92], [9.56, 10.54, 8.22], [5.13, 10.11, 8.71], [0.25, 7.57, 5.78], [4.56, 5.47, 10.59], [3.14, 7.19, 9.86], [1.38, 1.12, 3.02], [10.53, 2.66, 3.93], [3.45, 0.21, 6.89], [5.13, 1.76, 7.71], [0.62, 2.98, 6.38], [7.18, 1.61, 1.45], [10.3, 4.57, 2.67], [10.58, 4.19, 0.02]], "Ta": [[7.11, 5.8, 7.25], [9.89, 2.4, 8.84], [7.23, 0.44, 7.86], [6.54, 10.56, 3.53], [2.68, 7.29, 1.93], [9.97, 1.9, 1.35], [1.12, 9.08, 3.87], [2.77, 2.63, 7.54], [6.42, 5.66, 2.03], [6.49, 9.81, 0.57], [9.45, 1.51, 6.08], [9.52, 8.09, 1.76], [2.06, 6.75, 7.36], [5.81, 2.81, 3.24], [8.69, 8.36, 6.95], [3.67, 9.53, 0.1], [6.81, 2.51, 5.81], [3.62, 0.39, 4.08], [6.71, 7.72, 4.81]]}}, "density": {"method": "The volume that VASP's r²SCAN gave after the learned potential's quench.", "known_error": "Against 31 measured amorphous metals it was 3% high on average, and its root-mean-square error in a change was 9%.", "g_per_cm3": 11.2}}